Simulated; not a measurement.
{"formula": "TiO2", "space_group": "C2/m", "property": "Bader charges", "method": {"name": "r²SCAN, with Bader's analysis of the density", "program": "our DFT code", "known_error": "In our tests on over 100 crystals, our DFT code's and VASP's mean charges of an element differed by 0.01 e in the median, and by about 0.3 e at most, in perchlorates, where our DFT code's match a calculation with all the electrons."}, "notes": ["Sites are numbered by element in the order of the structure's list, and are given only where an element's atoms differ by 0.05 e or more.", "A Bader charge is not an oxidation state: in a salt it's usually smaller, and in an alloy it also counts how the atoms share the space.", "Our own script averages the atoms' charges, and gives any maximum of the density on a bond between two like atoms of a non-metal or metalloid to those atoms.", "The remaining notes are on the crystal's structure and ground state.", "In a wide-gap oxide of Ti, V, Nb, Ta, Mo or W, the gap in r²SCAN is typically 0 to 15% below the measured edge of absorption, by our tests."], "values": {"mean_charges_e": {"Ti": 2.35, "O": -1.18}, "charges_of_unlike_sites_e": {"O1": -1.19, "O2": -1.08, "O3": -1.25, "O4": -1.19}, "mean_basin_volumes_Å3": {"Ti": 7.1, "O": 14.1}}, "structure": {"cell": {"a": 12.188, "b": 3.733, "c": 6.561, "beta": 107.01}, "sites": [["Ti", "4i", 0.1006, 0, 0.2096], ["Ti", "4i", 0.1945, 0, 0.7827], ["O", "4i", 0.0583, 0, 0.8705], ["O", "4i", 0.133, 0, 0.5037], ["O", "4i", 0.264, 0, 0.153], ["O", "4i", 0.3615, 0, 0.7942]], "relaxed_in": "r²SCAN", "starting_structure": "a calculated one from the Materials Project"}, "ground_state": {"method": "r²SCAN", "program": "our DFT code", "energy_above_hull_meV_per_atom": 0, "magnetic_order": "none"}, "run_times": {"this_property": ["Our DFT code, r²SCAN single point with Bader charges (12 atoms, 288 k-points): 10 s on 4 vCPUs (AMD EPYC)."]}}